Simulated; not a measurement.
{"formula": "PdAsSe4", "space_group": "P2/m", "property": "plasma frequency and Fermi velocity", "method": {"name": "r²SCAN+rVV10", "program": "The DFT code and BoltzTraP2 26.3.1", "known_error": "In our tests on 28 metals, its plasma frequencies missed the measured ones by 13% in the median and were mostly too high, most of all in the magnets Fe and FeSn, at 1.7 and 2.6 times the measured."}, "notes": ["BoltzTraP2 interpolated the bands from 410 irreducible k-points. The sums over the Fermi surface are at 300 K, without spin–orbit coupling. The plasma frequency is Drude's, unscreened. All electrons are taken to have one mean free path λ, which isn't calculated. Correlations that make electrons heavier are left out."], "values": {"plasma_frequency_eV": 2.7, "rms_fermi_velocity_1e5_m_per_s": 3.82, "resistivity_times_mean_free_path_1e-16_ohm_m2": 27.9, "lowest_plasma_frequency_eV": 2.51, "highest_plasma_frequency_eV": 2.86, "resistivity_times_mean_free_path_along_best_axis_1e-16_ohm_m2": 24.7, "resistivity_times_mean_free_path_along_worst_axis_1e-16_ohm_m2": 32.1}, "structure": {"cell": {"a": 6.233, "b": 3.616, "c": 6.227, "beta": 109.54}, "sites": [["Pd", "1a", 0, 0, 0], ["As", "1e", 0.5, 0.5, 0], ["Se", "2m", 0.2382, 0, 0.7439], ["Se", "2n", 0.2422, 0.5, 0.2457]], "relaxed_in": "r²SCAN+rVV10", "starting_structure": "a calculated one from the Alexandria database"}, "ground_state": {"method": "r²SCAN+rVV10", "program": "dft", "energy_above_hull_meV_per_atom": 54, "magnetic_order": "none"}, "notes_on_the_results": {"notes": ["The plasma frequency is 2.86 eV along b, 2.71 at 9° from the normal to the ab plane and 2.51 at 9° from a, with a root mean square of 2.70. On their own k-mesh, these sums have 0.42 states per eV and atom at the Fermi level.", "The resistivity times λ is 24.7 × 10⁻¹⁶ Ω m² along b, 27.7 at 4° from the normal to the ab plane and 32.1 at 4° from a, with a harmonic mean of 27.9."]}, "run_times": {"this_property": ["r²SCAN+rVV10 single point with band energies, 3 runs (6 atoms, 336 k-points): from 11 s (bands at 168 k-points) to 19 s (bands at 320 k-points) on 16 vCPUs (Intel Xeon), summing to 44 s.", "BoltzTraP2, band interpolation and Boltzmann transport, 2 runs (6 atoms, 3 bands): 2 s (168 irreducible k-points) and 3 s (410 irreducible k-points) on 4 vCPUs (AMD EPYC).", "Together these used 12 vCPU-minutes."]}}